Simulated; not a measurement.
{"formula": "AgIr(SO4)2", "space_group": "C2/m", "property": "point defect", "of": {"defect": "interstitial O"}, "method": {"name": "r²SCAN supercell at one k-point, searched from several starting structures in PBEsol, corrected for its size, and set against HSE06's band edges", "program": "VASP 6.6.1, with our DFT code for the band edges and the permittivity, and pydefect 0.10.1 for the correction"}, "notes": ["Charges from +2 to −2 were calculated, in a supercell of 96 atoms whose images lie 10.5 Å apart. There, at one mean-value k-point, away from Γ, VASP relaxed 18 defect structures with PBEsol, and then, with r²SCAN, the best at each charge that the defect held. A relaxation stops, often at its first step in the second functional, once it is predicted to gain under 4 meV more in the first or 8 meV in the second, and that gain is counted. One that runs out of steps may have up to 50 meV left. The size correction (after Kumagai and Oba) uses a static permittivity of 5.0 to 9.9 by axis.", "Each charge's spin was chosen at a k-point that splits degenerate levels, and in PBEsol unless another came close there, so a higher one may be the true one. Only its likeliest places were calculated, so a lower one may have been missed. Only the nearest neighbours are listed, so longer bonds may be left out.", "The remaining notes are on the crystal's structure and ground state.", "r²SCAN puts Cu's and Ag's filled d levels too high, so such a compound's gap is typically 0.8 to 1.5 eV too narrow, and can close."], "caution": "Some of these results are doubtful; see the notes after them.", "structure": {"cell": {"a": 7.971, "b": 5.164, "c": 7.334, "beta": 93.21}, "sites": [["Ag", "2a", 0, 0, 0], ["Ir", "2c", 0, 0, 0.5], ["S", "4i", 0.3666, 0, 0.7143], ["O", "4i", 0.2544, 0, 0.5464], ["O", "4i", 0.2884, 0, 0.8865], ["O", "8j", 0.0209, 0.2643, 0.2932]], "relaxed_in": "r²SCAN", "starting_structure": "a calculated one, made by putting other elements into a structure from the Materials Project or the Crystallography Open Database and relaxing it with the learned potential PET-OMat"}, "values": {"stable_charges": null, "transition_levels": null, "formation_energy_with_fermi_level_at_valence_band_top_eV": null, "formation_energy_with_fermi_level_in_mid_gap_eV": null}, "ground_state": {"method": "r²SCAN", "program": "our DFT code", "energy_above_hull_meV_per_atom": 0, "magnetic_order": "none"}, "notes_on_the_results": {"notes": ["The band edges are HSE06's, by our DFT code, 3.6 eV apart. Aligned by the mean electrostatic potential, HSE06's valence-band top lies 0.92 eV below r²SCAN's, and its conduction-band bottom 0.59 eV above r²SCAN's, whose gap is 2.11 eV with the supercell's settings. These values leave out spin–orbit coupling, which hardly changes the ground state's gap. Unless it is said below, a deep level stays put while those edges move, so its depth changes by that edge's shift.", "The defect's levels aren't settled, since at a charge of −2 a run didn't finish or didn't settle.", "The study goes on without counting those runs of the defect, so none of the numbers below is settled. As the Fermi level rises through the gap, the defect's charge goes from +1 to −1. (+1/−1) lies 0.20 eV above the valence-band top and 3.43 eV below the conduction-band bottom. It takes more than one electron at once (negative U), and there the charge 0 lies 0.11 eV higher.", "At a charge of −1, with one unpaired electron and 92% of the atoms' spin on one O and one Ir, it has 1 S at 1.43 Å, and one S atom has moved 1.0 Å towards it. At a charge of +1, with one unpaired electron and 64% of the atoms' spin on one O, one Ag and one Ir, it has 1 O at 1.42 Å.", "Formation energy, not settled: 1.82 eV with the Fermi level in mid-gap (3.23 eV at the valence-band top and 0.00 eV at the conduction-band bottom), under the conditions of growth that favour the defect most, with a chemical potential, counted from the element at 0 K, of −1.10 eV for O, in equilibrium with O₂ gas at 1000 K and 1 bar. Under the conditions that favour it least, it costs 0.25 eV more.", "At a charge of +1 the defect can capture an electron from the conduction-band bottom, which frees 3.31 eV. Its luminescence isn't settled, since its levels aren't, so these numbers are only for information. The atoms then rearrange, by 22.4 amu^½ Å in mass-weighted distance, and give 0.96 eV to phonons, so the emission peaks at 2.35 eV. Of that relaxation, 0.23 eV is the correction for the cell's size, mostly for the ions' polarisation beyond it. The motion and its forces are only those within the cell. An atom moves by 1.5 Å or more, so that distance is too long if a like site lies nearer. By the forces that set off that motion, the phonons' mean energy is 44 meV, and so the Huang–Rhys factor is 22. That makes the band 0.48 eV wide at half its height in the cold, and 0.58 eV at 300 K. The two states' parabolas cross 1.4 eV up, which is the classical barrier to capture without light. Any error in HSE06's gap passes into these energies. This capture is at the level (+1/0), 0.31 eV above the valence-band top and 3.31 eV below the conduction-band bottom. That isn't among the levels above, since the state at a charge of 0 misses being stable by 0.11 eV where it comes nearest. In that state, it has 1 S at 1.41 Å, and one O atom has moved 1.1 Å away from it.", "At a charge of −2 at least one starting structure didn't settle, or rearranged the whole cell, and is left out. (+1/−1) lies inside r²SCAN's own valence band, and is in the gap only if it really stays put while that edge moves to HSE06's."], "on_the_method": {"known_error": "This sort of defect wasn't checked systematically, but donors' levels deeper than 0.1 eV were 0.4 eV from measured ones on average, and anion vacancies' 0.6 eV; formation energies were 0.5 eV off for Schottky and Frenkel pairs, nearly all in halides, and a like calculation of neutral oxygen vacancies was 0.8 eV off."}}, "run_times": {"this_property": ["Our DFT code, r²SCAN single point (12 atoms, 64 k-points): 7 s on 4 vCPUs (Intel Xeon 6975P-C).", "Our DFT code, HSE06 single point with band energies (12 atoms, 64 k-points, bands at 3 k-points): 55 s on 16 vCPUs (Intel Xeon).", "Our DFT code, r²SCAN single point with band energies (12 atoms, 147 k-points, bands at 4 k-points): 7 s on 4 vCPUs (AMD EPYC 9R45).", "Our DFT code, r²SCAN DFPT Γ-point phonons, permittivity and Born charges with their ground state (12 atoms, 96 k-points, further k-points of its own for the field's response): 40 s on 16 vCPUs (AMD EPYC).", "pydefect, finite-size charge corrections, 15 runs: 2 to 4 s each on 4 vCPUs, summing to 33 s.", "Its runs, timed or not, include those on the perfect crystal, and any on an element, but not those behind its hull of competing phases."]}}